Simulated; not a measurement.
{"molecule": "iPr-fmd", "what": "The cross section and rate for the ionisation of the neutral radical of the N,N'-diisopropylformamidinato ligand by electrons, with its polarisability, in the gas", "formula": "C7H15N2", "smiles": "CC(C)[N]C=NC(C)C", "about": "Each species is calculated as one molecule in vacuum, in its lowest form found. Molecules are chosen to fill series, and some have never been made.", "method": {"structure": "The lowest form found of the neutral, a doublet, from starts that the learned potential OrbMol-v2 proposed. It was relaxed in ωB97X-D3(BJ), in PySCF.", "cross_section": "The binary-encounter-Bethe (BEB) model of Kim and Rudd (Phys. Rev. A 50, 3954), a formula with no fitted constant, on the binding and kinetic energies of Hartree–Fock orbitals from PySCF 2.15.1. Those are in def2-TZVP. The level with the largest share (94%) of the orbital that ωB97X-D3(BJ)'s ion lacks is moved to ωB97M-V's vertical ionisation energy, as is any that lies above that, and the others keep Hartree–Fock's energies, which are often too deep. The rates depend strongly on those levels, so they're rougher than the peak. It's the total over all the ions that a collision gives, but leaves out excitation followed by autoionisation. Orbitals of like energies are listed together.", "on_G₀W₀'s_levels": "The same sum, on ωB97X-D3(BJ)'s orbitals in that basis, with their binding energies from PySCF's G₀W₀ (density-fitted, by analytic continuation), and with no level moved. Each estimates a band of the photoelectron spectrum, without spin–orbit coupling, though beyond about 20 eV a real band often breaks up into satellites. Levels that DFT puts deeper than 40 eV only keep DFT's energies, and are marked so. A level's make-up is Löwdin's, in the free atoms' orbitals. Each spin has levels of its own, which only roughly stand for the ion's multiplets.", "dipole_and_polarisability": "ωB97M-V without its VV10 term, in PySCF, with all electrons in x2c-TZVPPall and diffuse functions. The polarisability is the electronic part alone, from the dipole in small static fields."}, "checks_against_measurements": ["On 13 measured peak cross sections of main-group molecules (etchants, CO2 and halides of Si, Ga, Ge and Sn), BEB on Hartree–Fock's levels is off by a mean of 1.54 Å² (20.6%), and it misses the limits that were set beforehand (20% in values, 50% in their differences, and 85% of those with the right sign). Its mean signed error is -9.8%, and its largest is 3.71 Å². Its differences between related molecules are 38% off, and 10 of the 11 that are clearly not zero have the right sign. On those 13, BEB on G₀W₀'s levels is off by 22.7%, and misses the limits too. On 7 more (alcohols, oxides of nitrogen and C2H2), which are too few to judge, the two are off by 12.5% and 20.6%, or 16.1% and 19.5% with a rough value for SiMe4.", "The rates, and the cross sections away from the peak, aren't checked.", "On 240 measured photoelectron bands up to 20 eV, of 50 small closed-shell molecules with no metal (matched in order), G₀W₀ is off by a mean of 0.24 eV (1.6%) and at most 1.0 eV, which passes the limit of 3% that was set beforehand. On 58 measured first bands of closed shells, many with heavy atoms, G₀W₀ is off by a mean of 0.15 eV (1.3%) and at most 0.5 eV, which passes the limit of 3% that was set beforehand. Radicals' aren't checked.", "On 16 measured polarisabilities (of hydrides, halides, three metallocenes and OsO4), ωB97M-V is off by a mean of 0.31 Å³ (3.6%), which passes the limit of 6% that was set beforehand, as do its trends. It had no case like this one, so this counts as unchecked."], "vertical_ionisation_energy_eV": {"ωB97M-V": 8.89, "PBE0-D3(BJ)": 8.85, "r²SCAN-D4": 8.74, "B2GP-PLYP-D3(BJ)": 8.77, "CCSD(T)": 8.94}, "Hartree–Fock_orbitals_[binding_eV,kinetic_eV,electrons]": [[10.8, 45.0, 1], [11.1, 47.7, 1, "moved to the ionisation energy"], [11.4, 44.8, 2], [11.7, 33.7, 1], [12.1, 44.3, 1], [12.6, 37.6, 1], [13.1, 34.2, 4], [13.4, 33.5, 2], [13.6, 32.6, 1], [14.2, 32.1, 2], [14.5, 27.8, 2], [14.5, 32.3, 2], [14.8, 28.0, 2], [14.8, 31.0, 1], [15.2, 28.8, 1], [15.7, 29.0, 2], [16.1, 28.7, 2], [16.5, 27.7, 2], [17.0, 33.5, 1], [18.1, 31.8, 3], [18.5, 33.5, 1], [19.9, 35.4, 2], [21.8, 37.5, 2], [22.8, 41.1, 2], [25.3, 35.0, 4], [27.0, 43.9, 1], [27.8, 41.2, 1], [28.6, 38.5, 2], [31.3, 45.0, 1], [32.9, 51.4, 1], [33.9, 47.9, 1], [35.1, 50.9, 1], [305.8, 435.9, 14], [423.6, 602.0, 4]], "BEB_cross_section_Å²": {"10 eV": 0.075, "12 eV": 0.321, "15 eV": 1.71, "20 eV": 6.04, "30 eV": 13.0, "50 eV": 19.2, "70 eV": 20.8, "100 eV": 20.5, "200 eV": 16.5, "500 eV": 9.76, "1000 eV": 5.93}, "its_peak": {"eV": 79, "Å²": 20.9}, "BEB_rate_coefficient_for_Maxwellian_electrons_m³_per_s": {"kT = 2 eV": {"value": 2.9e-16, "with_the_methods'_highest_and_lowest_ionisation_energies": [2.9e-16, 3e-16]}, "kT = 3 eV": {"value": 2.8e-15, "with_the_methods'_highest_and_lowest_ionisation_energies": [2.8e-15, 2.8e-15]}, "kT = 5 eV": {"value": 2.1e-14, "with_the_methods'_highest_and_lowest_ionisation_energies": [2.1e-14, 2.1e-14]}, "kT = 10 eV": {"value": 1.3e-13, "with_the_methods'_highest_and_lowest_ionisation_energies": [1.3e-13, 1.3e-13]}}, "on_G₀W₀'s_levels": {"G₀W₀_levels_[binding_eV,kinetic_eV,electrons,make-up]": [[9.3, 50.1, 1, "78% N 2p"], [9.7, 46.7, 1, "63% N 2p"], [10.1, 46.9, 2, "64% N 2p"], [10.5, 47.4, 1, "67% N 2p"], [11.1, 36.3, 1, "70% C 2p"], [11.7, 37.0, 1, "65% C 2p"], [12.2, 36.1, 2, "61% C 2p, 29% H 1s"], [12.4, 33.8, 3, "62% C 2p, 30% H 1s"], [12.8, 32.5, 2, "60% C 2p, 30% H 1s"], [13.3, 33.2, 3, "49% C 2p, 32% H 1s"], [13.7, 32.1, 3, "52% C 2p, 34% H 1s"], [13.9, 27.9, 3, "59% C 2p, 37% H 1s"], [14.5, 30.1, 2, "66% C 2p, 24% H 1s"], [14.9, 28.9, 2, "64% C 2p, 22% H 1s"], [15.2, 29.8, 3, "60% C 2p, 21% H 1s"], [15.4, 28.1, 1, "66% C 2p, 26% H 1s"], [16.6, 32.1, 3, "56% C 2p"], [16.8, 32.7, 1, "54% C 2p, 22% N 2p"], [18.0, 35.2, 2, "44% C 2p, 24% H 1s"], [19.4, 38.6, 2, "30% C 2p, 25% H 1s"], [20.3, 41.9, 2, "32% C 2s, 23% H 1s"], [22.5, 35.9, 4, "48% C 2s, 32% H 1s"], [23.9, 43.8, 2, "38% C 2s, 22% C 2p"], [24.9, 39.6, 2, "57% C 2s"], [27.3, 48.6, 2, "36% N 2s, 28% C 2s"], [29.2, 49.9, 2, "42% N 2s, 33% C 2s"], [279.9, 435.5, 14, "99% C 1s", "DFT's"], [392.4, 601.4, 4, "100% N 1s", "DFT's"]], "BEB_cross_section_Å²": {"10 eV": 0.0567, "12 eV": 0.612, "15 eV": 2.75, "20 eV": 7.99, "30 eV": 15.8, "50 eV": 22.4, "70 eV": 23.8, "100 eV": 23.2, "200 eV": 18.5, "500 eV": 10.8, "1000 eV": 6.55}, "its_peak": {"eV": 75, "Å²": 23.8}, "BEB_rate_coefficient_for_Maxwellian_electrons_m³_per_s": {"kT = 2 eV": 4.4e-16, "kT = 3 eV": 4e-15, "kT = 5 eV": 2.8e-14, "kT = 10 eV": 1.6e-13}, "agreement": "Its first level, at 9.30 eV, is 5% above ωB97M-V's vertical ionisation energy. Its peak is 14% above that on Hartree–Fock's levels, and its rate at kT = 3 eV is 43% above theirs."}, "in_ωB97M-V": {"dipole_moment_D": 1.65, "mean_polarisability_Å³": 16.7}, "atoms_in_ωB97X-D3(BJ)_Å": "C 0.000 0.000 0.000; C 1.245 -0.087 0.881; C 1.279 -1.391 1.689; N 1.223 1.023 1.824; C 2.388 1.519 2.234; N 3.562 1.081 1.835; C 4.736 1.708 2.420; C 5.584 2.301 1.293; C 5.506 0.644 3.207; H -0.912 -0.055 0.616; H -0.016 -0.827 -0.728; H -0.021 0.950 -0.556; H 2.153 -0.048 0.257; H 1.229 -2.256 1.009; H 0.422 -1.440 2.379; H 2.208 -1.460 2.274; H 2.319 2.345 2.964; H 4.444 2.521 3.115; H 6.492 2.770 1.703; H 5.883 1.511 0.586; H 5.019 3.065 0.736; H 4.888 0.229 4.018; H 6.415 1.079 3.651; H 5.800 -0.183 2.541", "run_times": ["ωB97X-D3(BJ) relaxations of a neutral species, with its vibrations, and its single points in four functionals and with spin–orbit coupling, and its ions at that structure, its Hartree–Fock orbitals and its dipole in small fields, in PySCF (24 atoms): 1,788 s on 8 vCPUs (AMD EPYC).", "ωB97X-D3(BJ) single points of a neutral and its cation, with the neutral's Hartree–Fock orbitals and G0W0 levels, in PySCF (24 atoms): 289 s on 8 vCPUs (Intel Xeon)."]}